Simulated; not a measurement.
{"formula": "MgBi", "space_group": "C2/m", "property": "optical response and colour of a metal", "method": {"name": "r²SCAN+rVV10", "program": "dft", "known_error": "In our tests on 21 metals, its reflectance near 633 nm missed the measured one by 4 percentage points in the median, but by 19 to 28 in copper, TiN and AuAl₂, and in an earlier test by 38 in VN."}, "notes": ["The spectrum is that of independent particles, without local fields or spin–orbit coupling. The free electrons' damping isn't calculated, but taken as 0.1 eV. The transitions between bands are smeared by 0.1 eV, and their lifetimes, which would smooth peaks and dips, are left out.", "The lowest plasmon is taken as the first energy at which ε₁ rises through zero with an ε₂ under 2, or under 5 if that zero is sharp. The strongest peak of energy loss can lie far higher. Over 8 eV ε₁ often grazes zero, so the plasmon can be many eV wide, and another zero could have counted. Its energy hasn't been tested against measurement."], "structure": {"cell": {"a": 6.241, "b": 4.199, "c": 4.513, "beta": 114.49}, "sites": [["Mg", "2a", 0, 0, 0], ["Bi", "2d", 0, 0.5, 0.5]], "relaxed_in": "r²SCAN+rVV10", "starting_structure": "a calculated one from the Alexandria database"}, "values": {"unscreened_plasma_energy_of_free_electrons_eV": 6.47, "least_unscreened_plasma_energy_over_polarisations_eV": 2.26, "polarisation_of_plasmon_and_onset": "in the direction in which the crystal conducts best", "lowest_plasmon_eV": 14.44, "interband_onset_eV": null, "reflectance_percent": {"450 nm": 46, "550 nm": 47, "633 nm": 58, "650 nm": 60}, "permittivity_at_633_nm": {"ε1": -1.3, "ε2": 7.7}, "dip_in_reflectance": {"wavelength_nm": 470, "reflectance_percent": 45}, "interband_ε2": {"0.5 eV": 12, "0.75 eV": 8.7, "1 eV": 5.7, "1.25 eV": 5.8, "1.5 eV": 11, "2 eV": 6.8, "3 eV": 25, "5 eV": 6.3}, "plasmonic_quality_−ε1/ε2_at_633_nm": 0.16, "colour_CIELAB": {"L*": 75, "a*": 6, "b*": 3, "C*": 7}, "sunlight_absorbed_by_an_opaque_piece_percent": 40, "daylight_through_a_10_nm_film_percent": 37, "width_of_hyperbolic_range_eV": 1.78, "absorption_of_a_small_sphere_in_water_um2_per_um3": {"400 to 700 nm": 14, "700 to 1350 nm": 3.8}, "mean_interband_ε2_from_800_to_2500_nm": 8.2}, "ground_state": {"method": "r²SCAN+rVV10", "program": "dft", "energy_above_hull_meV_per_atom": 108, "magnetic_order": "none"}, "notes_on_the_results": {"notes": ["A reflectance is a flat surface's at normal incidence, and the colour is that of its mirror reflection in daylight. They and ε are means over polarisations. The film is free-standing, and the sunlight is AM1.5G. The sphere is far smaller than the wavelength, and a value for a range is a mean over photon energy. The dip is the lowest clear local minimum from 390 to 750 nm, and its place is only rough.", "The crystal is so anisotropic that the film is calculated from the whole tensor of ε, and not from its mean. The film's value is the daylight that passes through flat grains which are much wider than the wavelength, averaged over all their orientations, for unpolarised light that falls face on. A single crystal 10 nm thick would pass 32 to 46%, depending on its orientation. A film whose grains are far smaller than its thickness would pass 36%, by Bruggeman's effective medium. We haven't tested either model of the grains against a measured film, and grains of a size between them can give a value outside both.", "The free electrons' plasma energy is 6.47 eV (8.6 along a, 6.9 along b and 2.3 perpendicular to the ab plane). The plasmon is given for light polarised in the direction in which the crystal conducts best. With the transitions between bands, the lowest plasmon lies at 14.44 eV, where that polarisation's ε₁ rises through zero and ε₂, with the free electrons' part, is 0.32.", "Up to 8 eV, the mean ε₂ of the transitions between bands has local peaks of 14 at 0.6 eV, 12 at 1.6 eV and 29 at 3.2 eV. For light polarised in the direction in which the crystal conducts best, the ε₂ of the transitions between bands is already over 1 at 0.3 eV, the lowest energy that is looked at, so no onset is given. A clear window, in which it stays under 1 just above the plasmon, is looked for only where the plasmon lies under 5 eV.", "At 633 nm, by axis, ε is −18 + 12i along a, −4.5 + 5.3i along b and 18 + 6.2i perpendicular to the ab plane. Depending on the polarisation, the reflectance runs from 40 to 78%, a contrast of 38 points.", "Between 0.5 and 5 eV, a small sphere of it in water absorbs with its most prominent peak at 2.03 eV, where its cross-section for each volume is 18 μm² per μm³ and ε is −2.7 + 4.8i for the polarisation that absorbs most. By 5 eV that cross-section has risen further, to 81. The sphere's plasmon needs ε₁ near −3.5 and a small ε₂.", "From 0.67 eV to 2.45 eV the crystal is hyperbolic: ε₁ is negative for one polarisation and positive for another, and in both larger in size than ε₂. The loss matters least at 1.13 eV, where ε is −44 + 10i along a and 14 + 3.1i perpendicular to the ab plane. Its lower end is set by the positive ε₁, and just beyond it ε is 5.1 + 5.1i perpendicular to the ab plane. Its upper end is set by the negative ε₁, and just beyond it ε is −7.7 + 7.8i along a.", "The remaining notes are on the crystal's structure and ground state.", "Another structure of this formula, one from Alexandria in space group P2_12_12_1, lies 36 meV per atom below the crystal."]}, "run_times": {"this_property": ["r²SCAN+rVV10 single point with independent-particle optics (2 atoms, 1,152 k-points, 288-point k-mesh for the optics, 29 bands, k·p interpolation between the k-points): 39 s on 4 vCPUs (Intel Xeon)."]}}